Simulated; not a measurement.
{"formula": "C8H12O5", "space_group": "P-1", "property": "relaxed structure and formation energy", "method": {"name": "r²SCAN+rVV10", "program": "dft", "known_error": "On molecular and organic crystals with hydrogen in our tests, none with a Hubbard U, it put 14 formation energies 0.1 eV per atom below their measured enthalpies, and made volumes 5% too small, on average. Its competing phases and elements may have used any of our builds. Put on one zero, their energies agreed within 0.13 meV per atom in nine of ten, but about one magnetic run in fifty ended in another state."}, "notes": ["The hull is built from a list of measured and predicted phases of these elements, in the same method. Most of those were relaxed by a learned potential and then loosely by DFT, which in a few left the potential's cell as it was.", "The formation energy leaves out zero-point energy, which matters with so much hydrogen.", "The cohesive energy is relative to free atoms, and not to free molecules.", "An organic compound can lie far above the hull and still keep, since its bonds change only over high barriers.", "The groups are judged by their atoms' distances, and leave out bonds to metals.", "A label such as C1 counts that element's sites, in the structure's order.", "The formation energy is relative to graphite, H₂ molecules and O₂ molecules.", "Our list of phases has no other structure of this formula, so none was compared.", "In a crystal of molecules, the gap in r²SCAN+rVV10 was typically 35 to 45% narrower than by G₀W₀ in our tests."], "values": {"formation_energy_eV_per_atom": -0.354, "energy_above_hull_meV_per_atom": 312, "cohesive_energy_eV_per_atom": 4.51, "band_gap_eV": 3.23, "gap_is_direct": false, "least_direct_gap_eV": 3.24, "density_g_per_cm3": 1.49, "volume_Å3_per_atom": 8.38, "magnetic_order": "none", "covalent_groups_of_non_metals_per_formula_unit": {"C8H12O5": 1}, "dimensions_of_bonding": 0, "is_polar": false, "nearest_neighbours_Å": {"H–O": 1.01, "C–H": 1.08, "C–O": 1.24, "C–C": 1.33}, "neighbours": {"C1": "3 C (1 at 1.33, 1 at 1.48 and 1 at 1.49 Å)", "C2": "2 H at 1.08 Å (118° apart) and 1 C at 1.33 Å", "C3": "1 H at 1.09 Å, 1 O at 1.43 Å and 2 C at 1.49 and 1.52 Å", "C4": "2 O at 1.24 and 1.31 Å (123° apart) and 1 C at 1.48 Å", "C5 and C6": "3 H at 1.09 Å and 1 C at 1.51 to 1.52 Å", "C7": "2 H at 1.09 and 1.10 Å (108° apart), 1 O at 1.42 Å and 1 C at 1.52 Å (O–C–C 110°)", "C8": "2 O at 1.43 Å and 2 C at 1.51 and 1.52 Å", "H1, H2, H3, H4, H5, H6, H7, H8, H9, H11 and H12": "1 C at 1.08 to 1.10 Å", "H10": "1 O at 1.01 Å, facing 1 O at 1.61 Å (O–H···O 177°)", "O1 and O4": "1 C at 1.43 Å and 1 O at 1.46 Å (C–O–O 104 to 109°)", "O2": "1 C at 1.24 Å", "O3": "1 H at 1.01 Å and 1 C at 1.31 Å", "O5": "2 C at 1.42 and 1.43 Å (113° apart)"}, "lowest_mixture_of_other_formulas": [{"formula": "H2O", "space_group": "R-3", "share_of_atoms": 0.6, "formation_energy_eV_per_atom": -1.067, "structure_is_from": "the Materials Project"}, {"formula": "C", "share_of_atoms": 0.3}, {"formula": "CH4", "space_group": "I-43m", "share_of_atoms": 0.1, "formation_energy_eV_per_atom": -0.258, "structure_is_from": "the Materials Project"}], "energy_above_that_mixture_meV_per_atom": 312}, "structure": {"cell": {"a": 5.763, "b": 5.849, "c": 14.39, "alpha": 91.41, "beta": 98.76, "gamma": 118.45}, "sites": [["C", "2i", 0.0158, 0.0394, 0.1603], ["C", "2i", 0.0904, 0.8555, 0.1616], ["C", "2i", 0.1522, 0.2813, 0.229], ["C", "2i", 0.2047, 0.9791, 0.9126], ["C", "2i", 0.2056, 0.437, 0.6257], ["C", "2i", 0.3395, 0.1078, 0.5741], ["C", "2i", 0.4033, 0.4902, 0.1985], ["C", "2i", 0.4154, 0.3485, 0.6393], ["H", "2i", 0.0147, 0.3171, 0.8896], ["H", "2i", 0.0145, 0.3569, 0.2364], ["H", "2i", 0.0188, 0.2843, 0.6424], ["H", "2i", 0.1704, 0.4711, 0.552], ["H", "2i", 0.1518, 0.9492, 0.588], ["H", "2i", 0.2541, 0.8722, 0.2149], ["H", "2i", 0.2701, 0.6182, 0.6699], ["H", "2i", 0.312, 0.1461, 0.5007], ["H", "2i", 0.351, 0.5544, 0.1318], ["H", "2i", 0.4763, 0.1862, 0.018], ["H", "2i", 0.4654, 0.592, 0.812], ["H", "2i", 0.496, 0.0521, 0.588], ["O", "2i", 0.233, 0.2182, 0.3195], ["O", "2i", 0.2697, 0.8058, 0.9147], ["O", "2i", 0.3242, 0.1897, 0.9741], ["O", "2i", 0.3355, 0.4585, 0.3829], ["O", "2i", 0.4641, 0.2869, 0.7332]], "relaxed_in": "r²SCAN+rVV10", "before_relaxation": {"source": "a measured one from the Crystallography Open Database", "space_group": "P-1", "cell": {"a": 5.862, "b": 5.994, "c": 14.537, "alpha": 91.77, "beta": 99.18, "gamma": 117.48}, "sites": [["C", "2i", 0.014, 0.0395, 0.1608], ["C", "2i", 0.0847, 0.8594, 0.1625], ["C", "2i", 0.15, 0.2784, 0.228], ["C", "2i", 0.2068, 0.9791, 0.9109], ["C", "2i", 0.2175, 0.4462, 0.627], ["C", "2i", 0.3517, 0.1238, 0.5779], ["C", "2i", 0.3932, 0.4756, 0.1975], ["C", "2i", 0.4241, 0.3592, 0.6413], ["H", "2i", 0.0066, 0.2861, 0.8829], ["H", "2i", 0.0267, 0.3485, 0.2331], ["H", "2i", 0.0552, 0.3158, 0.6425], ["H", "2i", 0.1841, 0.475, 0.5614], ["H", "2i", 0.1897, 0.9847, 0.5901], ["H", "2i", 0.2266, 0.8754, 0.209], ["H", "2i", 0.2796, 0.6041, 0.668], ["H", "2i", 0.3249, 0.1551, 0.5123], ["H", "2i", 0.3429, 0.5222, 0.1357], ["H", "2i", 0.46, 0.188, 0.0071], ["H", "2i", 0.4867, 0.5954, 0.8089], ["H", "2i", 0.4933, 0.0782, 0.5901], ["O", "2i", 0.2329, 0.2189, 0.3185], ["O", "2i", 0.2683, 0.8097, 0.915], ["O", "2i", 0.328, 0.1898, 0.9699], ["O", "2i", 0.3332, 0.4562, 0.3815], ["O", "2i", 0.4768, 0.3047, 0.7349]]}}, "measured": ["Measured at 100 K: a = 5.862 Å, b = 5.994 Å, c = 14.537 Å, α = 91.77°, β = 99.18° and γ = 117.48° (Griesbeck et al., RSC Advances, 2013; COD 7238967). The relaxed volume is 5.7% smaller. In the measured cell, the relaxed fractional coordinates put every atom but H within 0.10 Å of its measured place, and every H within 0.23 Å. A measured place of H is often rough, above all where it was found with X-rays, which hardly see H and put it too near the atom that it is bonded to."], "notes_on_the_results": {"notes": ["DFT reaches this structure both by itself and after a learned potential has taken the relaxation's first steps. No distortion of lower symmetry was looked for, except any that an order of spins or orbitals brings, so the crystal may be unstable against one.", "Its volume ends 6% smaller than in the measured structure from which it began. The calculation leaves out thermal and zero-point expansion.", "The strongest bonds, judged by their lengths, form separate C₈H₁₂O₅ groups, and the shortest contact between those is H–O at 1.61 Å. Between atoms other than H it is O–O at 2.62 Å.", "No moments survive from a start with parallel spins.", "The band gap is indirect, from the zone-boundary point k = (0.5, 0, 0) to a point near k = (0.4, −0.11, 0.07). At their nearest, the two edges' k-points lie 0.22 Å⁻¹ apart. The least direct gap lies at the zone-boundary point k = (0.5, 0, 0). Here k is in the reciprocal axes of the conventional cell."]}, "run_times": {"relaxation_and_ground_state": ["The learned potential PET-MAD, first guess at the structure, which DFT may not use (50 atoms): 33 s on 4 vCPUs (AMD EPYC).", "r²SCAN+rVV10 single point, 2 runs (50 atoms, 24 k-points, spin-polarised): 10 to 11 s each on 16 vCPUs (AMD EPYC).", "r²SCAN+rVV10 relaxation, 4 runs (50 atoms): from 11 s (24 k-points, 6 steps) to 30 s (24 k-points, 16 steps) on 16 vCPUs (AMD EPYC), summing to 78 s.", "r²SCAN+rVV10 single point with band energies, 2 runs (50 atoms, 24 k-points): 13 s (bands at 61 k-points) and 21 s (bands at 103 k-points) on 16 vCPUs.", "Together these used 38 vCPU-minutes."]}}